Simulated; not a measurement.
{"material": "HfGe₂ on AlGaAs₂(001)", "family": "semiconductors under one contact", "design": {"semiconductor": "AlGaAs2", "face": "(001)", "contact": "HfGe2"}, "name": "HfGe₂ on AlGaAs₂(001)", "semiconductor": "AlGaAs2", "semiconductor_face": "(001)", "contact": "HfGe2", "contact_structure": "C49", "contact_space_group": "Cmcm", "spin": "none, so any magnetic order is left out", "terminating_element": null, "segregated_element": null, "method": "Periodic cells of alternating semiconductor and contact, each with two interfaces and its own orientation of the contact, which takes the strain. The learned potential PET-MAD chose each cell's endings and arrangement. Our DFT code then relaxed all but the semiconductor's middle in r²SCAN (PAW, 480 eV). A barrier joins r²SCAN's Fermi level to the bulk's HSE06 band edges through the electrostatic potential in that middle, with spin–orbit coupling in the valence edge. It and the interface energy are means of the cell's two interfaces. The interface energy is against the bulk semiconductor and the strained contact, whose strain energy is the learned potential's, at the chemical potentials given, which are in the middle of any range that is left free, and against the pure element for any added atoms. That with no reservoir has each cell at the potentials that favour it least, of those that the two crystals allow with the difference between the two mixed elements held as given. A relaxation has settled once its forces are under 0.12 eV/Å and the next step promises under 0.03 eV, or once they are under 0.35 eV/Å and two steps have gained under 0.03 eV.", "check_against_measurements": {"summary": "The calculated electron barriers were compared with 84 published values, for cleanly laid metals and a few silicides on 16 semiconductors, and their difference between two semiconductors under one contact was 0.42 eV off (root mean square), or 0.38 eV without two partly finished cases. Diamond, SiC, GaN and ZnO were then set aside, as their barriers had been 0.6 to 1.2 eV off in separate checks of changing the contact, and on the other eleven it was 0.30 eV off, against 0.58 eV for predicting none, with barriers that were 0.16 eV too low on average, and nearly 0.4 eV on ZnS, ZnTe and CdTe. The difference between two contacts on one III–V crystal was worse than predicting none, and so was that between two nitrides or other such compounds on Si or Ge. On Ge, counting a later comparison, six of the seven contacts that were calculated under 0.35 eV measure 0.49 to 0.60. The ordered alloys, InAs, GaSb, AlSb, AlP, BP, BAs, BeTe, CdSe, the polar faces of CdS, compound contacts on any of these but Si and Ge, hole barriers, interface energies and the effect of changing the face are unchecked.", "properties": {"electron barrier": {"bar": "missed, with an error in a change of 0.42 eV, against a bar of 0.40 and 1.50 for predicting no change, once two partly finished cases are counted", "least_change_taken_as_resolved": "0.45 eV"}}, "failed": {"a barrier's change between two contacts on one III–V crystal": "an error in a change of 0.22 eV, against a bar of 0.40 and 0.17 for predicting no change", "a barrier's change between two nitrides or other such compounds on Si or Ge": "an error in a change of 0.36 eV, against a bar of 0.40 and 0.26 for predicting no change"}}, "notes": ["with one cell, the barrier is that of the arrangement found, and another search could give a different one", "arsenic's chemical potential is against its layers as r²SCAN relaxed them, which lie much further apart than in grey arsenic", "every interface is clean and at 0 K; the search lets the outer 3 to 4 Å of each crystal mix, which for a reactive metal can take up most or all of the contact, as that may be only 11 Å thick", "the search is short and can miss the lowest arrangement, and the barriers have no image lowering or band bending", "the k-mesh is shifted to leave out the zone's centre, so states at a band's very edge aren't sampled; a negative barrier means that the Fermi level lies in the band, and its size is rough", "VASP supplied the band edges' small steps from the k-mesh to the true extrema, and the spin–orbit shift", "the two mixed elements' chemical potentials differ as the energies of formation of AlAs and GaAs do, or as nearly as the contact allows", "AlGaAs₂ is an ordered crystal, which stands for the alloy with equal parts", "a parent compound's calculated gap is 0.2 to 0.4 eV too narrow, so this crystal's is probably narrower than the real alloy's"], "caution": "Some of these results are doubtful; see the notes after them.", "electron_barrier_eV": 0.99, "hole_barrier_eV": 0.75, "hse06_band_gap_eV": 1.74, "interface_energy_J_per_m2": 0.01, "interface_energy_with_no_reservoir_J_per_m2": 0.69, "values_are": "means over the cells", "cells_without_a_result": 0, "barrier_standard_error_eV": 0.14, "barrier_standard_error_is": "from the 0.14 eV by which such a contact's cells usually scatter", "chemical_potentials_against_the_elements_eV": {"Al": -0.79, "Ga": -0.45, "As": -0.45, "Hf": -0.72, "Ge": -0.36}, "cells": [{"contact_face": "(010)", "contact_strains_percent": [-4.2, -5.2], "area_angstrom2": 64.5, "formula": "Al16As37Ga16Ge31Hf20", "electron_barrier_eV": 0.99, "hole_barrier_eV": 0.75, "interface_energy_J_per_m2": 0.01, "rough_electron_barriers_at_the_semiconductors_upper_and_lower_faces_from_the_field_in_its_middle_eV": [0.94, 1.05], "k_mesh": [4, 4, 1], "largest_force_eV_per_angstrom": 0.097, "relaxation_settled": true, "thickest_mixed_layer_angstrom": 0.0, "contact_atoms": 51, "contact_atoms_over_3.6_angstrom_from_the_semiconductors": 39, "structure_from_the_learned_potential": {"lattice_angstrom": [[8.029, 0.0, 0.0], [0.0, 8.029, 0.0], [2.893, -2.43, 37.964]], "species": ["Ge", "Ge", "Ge", "Ge", "Ge", "Ge", "Ge", "Ge", "Ge", "Ge", "Hf", "Hf", "Hf", "Hf", "Hf", "Ge", "As", "As", "As", "As", "Al", "Al", "Al", "Al", "As", "As", "As", "As", "Ga", "Ga", "Ga", "Ga", "As", "As", "As", "As", "Al", "Al", "Al", "Al", "As", "As", "As", "As", "Ga", "Ga", "Ga", "Ga", "As", "As", "As", "As", "Al", "Al", "Al", "Al", "As", "As", "As", "As", "Ga", "Ga", "Ga", "Ga", "As", "As", "As", "As", "Al", "Al", "Al", "Al", "As", "As", "As", "As", "Ga", "Ga", "Ga", "Ga", "As", "As", "As", "As", "As", "Hf", "Hf", "Hf", "Hf", "Hf", "Ge", "Ge", "Ge", "Ge", "Ge", "Ge", "Ge", "Ge", "Ge", "Ge", "Hf", "Hf", "Hf", "Hf", "Hf", "Ge", "Ge", "Ge", "Ge", "Ge", "Ge", "Ge", "Ge", "Ge", "Ge", "Hf", "Hf", "Hf", "Hf", "Hf"], "cartesian_positions_angstrom": [[6.339, 8.039, -15.063], [5.541, 5.628, -15.042], [4.733, 3.225, -15.034], [2.32, 4.02, -15.026], [0.726, 7.246, -15.031], [7.144, 2.424, -15.033], [7.946, 4.822, -15.031], [3.132, 6.436, -15.028], [3.922, 0.801, -15.017], [1.519, 1.61, -14.989], [5.531, 1.61, -12.882], [7.151, 6.439, -12.88], [3.941, 4.853, -12.857], [0.697, 3.188, -12.805], [2.315, 8.018, -12.711], [3.148, 2.455, -11.946], [1.519, 5.564, -11.889], [4.813, 7.279, -11.783], [7.83, 0.782, -11.788], [6.302, 4.03, -11.604], [6.219, 2.026, -9.997], [5.845, 5.91, -9.94], [2.038, 1.353, -9.932], [1.955, 6.666, -9.778], [4.111, 1.927, -8.615], [7.91, 6.144, -8.546], [0.12, 2.072, -8.505], [3.913, 5.934, -8.465], [0.027, 4.102, -7.123], [4.064, 8.003, -7.101], [3.996, 3.899, -7.109], [7.988, 0.067, -7.065], [6.017, 0.007, -5.63], [6.029, 4.01, -5.698], [2.018, 0.001, -5.689], [2.007, 4.012, -5.668], [6.022, 6.022, -4.256], [6.022, 2.007, -4.256], [2.007, 6.022, -4.256], [2.007, 2.007, -4.256], [0.0, 6.022, -2.844], [0.0, 2.007, -2.844], [4.015, 6.022, -2.844], [4.015, 2.007, -2.844], [0.0, 0.0, -1.422], [0.0, 4.015, -1.422], [4.015, 0.0, -1.422], [4.015, 4.015, -1.422], [6.022, 0.0, 0.0], [6.022, 4.015, 0.0], [2.007, 0.0, 0.0], [2.007, 4.015, 0.0], [6.022, 6.022, 1.411], [6.022, 2.007, 1.411], [2.007, 6.022, 1.411], [2.007, 2.007, 1.411], [0.0, 6.022, 2.822], [0.0, 2.007, 2.822], [4.015, 6.022, 2.822], [4.015, 2.007, 2.822], [0.0, 0.0, 4.245], [0.0, 4.015, 4.245], [4.015, 0.0, 4.245], [4.015, 4.015, 4.245], [6.022, -0.003, 5.682], [6.023, 4.01, 5.707], [2.008, -0.003, 5.701], [2.008, 4.011, 5.618], [2.098, 2.061, 7.063], [1.915, 5.962, 7.062], [5.904, 6.037, 7.112], [6.137, 1.985, 7.118], [7.927, 6.211, 8.486], [4.112, 1.808, 8.493], [3.869, 5.797, 8.524], [0.146, 2.218, 8.53], [3.309, 7.835, 9.773], [0.712, 0.173, 9.776], [7.975, 4.292, 9.97], [4.057, 3.725, 9.981], [6.022, 3.996, 11.653], [1.22, 5.495, 11.881], [2.797, 2.488, 11.888], [7.6, 0.75, 11.891], [4.443, 7.237, 11.892], [2.005, 8.007, 12.805], [6.832, 6.386, 12.89], [5.212, 1.601, 12.89], [3.616, 4.819, 12.915], [0.4, 3.166, 12.919], [0.403, 7.196, 15.074], [3.612, 0.79, 15.073], [7.622, 4.79, 15.079], [1.215, 1.576, 15.077], [2.802, 6.413, 15.077], [4.425, 3.2, 15.079], [6.023, 8.009, 15.075], [5.222, 5.604, 15.084], [6.824, 2.384, 15.085], [2.008, 3.994, 15.11], [7.63, 0.775, 17.277], [2.812, 2.383, 17.284], [1.202, 5.6, 17.286], [6.022, 3.991, 17.286], [4.414, 7.208, 17.276], [0.4, 3.185, 18.137], [3.614, 4.798, 18.136], [2.007, 8.007, 18.144], [6.822, 6.403, 18.14], [5.221, 1.581, 18.142], [6.82, 2.389, 19.881], [2.005, 4.001, 19.872], [0.392, 7.214, 19.882], [5.213, 5.611, 19.878], [3.613, 0.788, 19.882], [7.62, 4.801, 20.722], [2.805, 6.409, 20.728], [1.204, 1.592, 20.726], [6.013, 8.012, 20.755], [4.414, 3.201, 20.734]]}, "structure_relaxed_in_r2scan": {"lattice_angstrom": [[8.029, 0.0, 0.0], [0.0, 8.029, 0.0], [2.911, -2.431, 37.955]], "species": ["Ge", "Ge", "Ge", "Ge", "Ge", "Ge", "Ge", "Ge", "Ge", "Ge", "Hf", "Hf", "Hf", "Hf", "Hf", "Ge", "As", "As", "As", "As", "Al", "Al", "Al", "Al", "As", "As", "As", "As", "Ga", "Ga", "Ga", "Ga", "As", "As", "As", "As", "Al", "Al", "Al", "Al", "As", "As", "As", "As", "Ga", "Ga", "Ga", "Ga", "As", "As", "As", "As", "Al", "Al", "Al", "Al", "As", "As", "As", "As", "Ga", "Ga", "Ga", "Ga", "As", "As", "As", "As", "Al", "Al", "Al", "Al", "As", "As", "As", "As", "Ga", "Ga", "Ga", "Ga", "As", "As", "As", "As", "As", "Hf", "Hf", "Hf", "Hf", "Hf", "Ge", "Ge", "Ge", "Ge", "Ge", "Ge", "Ge", "Ge", "Ge", "Ge", "Hf", "Hf", "Hf", "Hf", "Hf", "Ge", "Ge", "Ge", "Ge", "Ge", "Ge", "Ge", "Ge", "Ge", "Ge", "Hf", "Hf", "Hf", "Hf", "Hf"], "cartesian_positions_angstrom": [[6.321, 8.027, -15.075], [5.528, 5.613, -15.058], [4.711, 3.218, -15.052], [2.295, 4.012, -15.038], [0.705, 7.237, -15.042], [7.117, 2.418, -15.042], [7.926, 4.814, -15.056], [3.113, 6.424, -15.038], [3.898, 0.792, -15.027], [1.498, 1.607, -15.007], [5.503, 1.582, -12.916], [7.15, 6.448, -12.913], [3.911, 4.824, -12.889], [0.672, 3.214, -12.844], [2.304, 7.997, -12.748], [3.107, 2.438, -11.973], [1.512, 5.574, -11.89], [4.814, 7.224, -11.806], [7.801, 0.808, -11.789], [6.265, 4.024, -11.562], [6.288, 2.045, -9.968], [5.831, 5.918, -9.932], [2.073, 1.338, -9.966], [1.942, 6.661, -9.792], [4.149, 1.919, -8.621], [7.901, 6.148, -8.54], [0.173, 2.071, -8.49], [3.906, 5.932, -8.461], [0.037, 4.103, -7.118], [4.078, 7.998, -7.102], [4.008, 3.898, -7.108], [7.988, 0.068, -7.055], [6.02, 0.007, -5.624], [6.036, 4.011, -5.7], [2.024, 0.002, -5.698], [2.018, 4.013, -5.666], [6.022, 6.022, -4.256], [6.022, 2.007, -4.256], [2.007, 6.022, -4.256], [2.007, 2.007, -4.256], [0.0, 6.022, -2.844], [0.0, 2.007, -2.844], [4.015, 6.022, -2.844], [4.015, 2.007, -2.844], [0.0, 0.0, -1.422], [0.0, 4.015, -1.422], [4.015, 0.0, -1.422], [4.015, 4.015, -1.422], [6.022, 0.0, 0.0], [6.022, 4.015, 0.0], [2.007, 0.0, 0.0], [2.007, 4.015, 0.0], [6.022, 6.022, 1.411], [6.022, 2.007, 1.411], [2.007, 6.022, 1.411], [2.007, 2.007, 1.411], [0.0, 6.022, 2.822], [0.0, 2.007, 2.822], [4.015, 6.022, 2.822], [4.015, 2.007, 2.822], [0.0, 0.0, 4.245], [0.0, 4.015, 4.245], [4.015, 0.0, 4.245], [4.015, 4.015, 4.245], [6.022, -0.002, 5.673], [6.022, 4.012, 5.699], [2.007, -0.002, 5.698], [2.007, 4.012, 5.612], [2.098, 2.063, 7.064], [1.913, 5.96, 7.063], [5.911, 6.037, 7.115], [6.128, 1.987, 7.118], [7.932, 6.2, 8.494], [4.106, 1.819, 8.497], [3.873, 5.812, 8.519], [0.139, 2.205, 8.522], [3.304, 7.846, 9.805], [0.708, 0.167, 9.806], [7.991, 4.27, 9.973], [4.043, 3.747, 9.979], [6.019, 3.998, 11.634], [1.178, 5.506, 11.898], [2.828, 2.487, 11.9], [7.62, 0.733, 11.908], [4.416, 7.262, 11.908], [2.003, 8.012, 12.851], [6.808, 6.392, 12.903], [5.228, 1.602, 12.903], [3.591, 4.827, 12.933], [0.418, 3.167, 12.935], [0.395, 7.202, 15.081], [3.611, 0.791, 15.081], [7.614, 4.788, 15.089], [1.206, 1.577, 15.085], [2.8, 6.416, 15.084], [4.422, 3.204, 15.088], [6.018, 8.011, 15.09], [5.215, 5.608, 15.092], [6.821, 2.387, 15.092], [2.003, 3.996, 15.101], [7.626, 0.782, 17.283], [2.807, 2.388, 17.279], [1.199, 5.608, 17.282], [6.019, 3.997, 17.289], [4.41, 7.213, 17.283], [0.396, 3.194, 18.134], [3.608, 4.8, 18.13], [2.004, 8.012, 18.142], [6.819, 6.408, 18.135], [5.217, 1.587, 18.133], [6.82, 2.384, 19.871], [2.004, 3.998, 19.867], [0.394, 7.206, 19.876], [5.214, 5.605, 19.868], [3.616, 0.785, 19.874], [7.614, 4.796, 20.714], [2.81, 6.406, 20.716], [1.206, 1.586, 20.704], [6.014, 8.006, 20.733], [4.416, 3.199, 20.718]]}}], "notes_on_the_results": {"notes": ["in cell 1 the two interfaces together are rich in the semiconductor's anions, as the search could choose among a face's endings and add atoms; a real contact with fewer to draw on could have another barrier", "the search could add or remove atoms at the chemical potentials given, as if from a reservoir, and the interface energy includes what that gained; had the two crystals been their only source, with pure elements left over or the alloy's proportions shifted, the same cells would give 0.69 J/m², or less if those elements reacted in turn", "along (001) this ordered alloy is a stack of pure planes, and the search tried only three of each face's four endings, so which parent compound's layer meets the contact, and a surplus of up to a plane, may come from that limit or from only a slight preference"]}, "run_times": ["structure search with the learned potential PET-MAD (120 atoms): 939 s on 16 vCPUs (AMD EPYC).", "r²SCAN relaxation in our DFT code (120 atoms): 111 s on 16 vCPUs (AMD EPYC).", "r²SCAN single point in our DFT code (120 atoms): 758 s on 16 vCPUs (AMD EPYC)."]}